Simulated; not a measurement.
{"property": "hyperfine couplings of a paramagnetic defect, as ESR and ENDOR would see them", "host": "rutile SnO₂", "formula": "SnO2", "defect": "Fe on a site of Sn", "symbol": "Fe_Sn", "charge": -1, "spin_S": "5/2", "method": "Every coupling is calculated by DFT, and not measured, in the plane-wave PAW program VASP 6.6.1 (a patched build), with the tensors as in Szász, Hornos, Marsman and Gali (Phys. Rev. B 88, 075202). Each is under its method's name: the screened hybrid HSE06; DD-PBE0, an unscreened hybrid with a share of 1/ε∞ = 0.243 of exact exchange (with ε∞ from r²SCAN in our DFT code); the meta-GGA r²SCAN; or the GGA PBEsol. With less exact exchange a trapped carrier tends to spread further. The cell has 120 sites, on r²SCAN's lattice from our DFT code, with the Γ point alone, a cutoff of 400 eV and the PAW files Fe_pv, O and Sn_d_GW. The starting structure and the spin came from an earlier search over sites, shapes and spins, in r²SCAN and HSE06 in our DFT code. HSE06 relaxed it at that spin, aiming at forces under 0.05 eV/Å. Each method was then made self-consistent at that one structure and spin, from HSE06's orbitals. The contact term includes VASP's perturbative term for the core's polarisation at Fe and O, which VASP finds with a GGA's potential in every method. It leaves out the frozen core's polarisation at Sn. No zero-field splitting is given, since this method can't give one for spins on heavier atoms or on separate anions. The calculation is scalar-relativistic, with no spin–orbit coupling, and so has no g shift and no orbital term. It has no vibrations either. Nuclear spins, moments and abundances are from EasySpin's table, after Stone (IAEA INDC(NDS)-0658 and 0650).", "lab_check": "For transition-metal guests' own nuclei, the method missed its check against 28 measured couplings: HSE06's median error in a coupling's size was 39%, with 8 within 30%. DD-PBE0's was 39%, r²SCAN's 51% and PBEsol's 48%. Even the 16 d³ and d⁵ ions of V to Fe, which have little orbital moment, were all too small in size in HSE06, by 30 to 57%. The 5 d⁷ and d⁸ ions of Co, Ni and Cu, whose orbital term is left out, were all too large, by 15 to 216%. For nuclei other than transition-metal guests' own, the method passed its check against 73 measured couplings of 45 centres: HSE06's median error in a coupling's size was 7%, with 65 within 30%. DD-PBE0's was 7%, r²SCAN's 10% and PBEsol's 19%. HSE06's median error in 16 measured quadrupole couplings' sizes was 8%, and 58 of 71 centres had the point group of their source's model. Signs weren't checked, and many of the measured values were read from abstracts or from others' tables. Another 8 measured centres have no finished calculation.", "known_error": "In tests in HSE06 on a few centres, the largest coupling of the atom with the most spin changed by up to 7% in a cell twice as large (5 centres, in SiC, AlN, Si₃N₄ and HfO₂), by up to 3% with a higher cutoff and finer grids (9 centres), and by under 1% when relaxed further (10). In the first two of those tests, weaker couplings changed by up to 11% and 6%. All of those were at the Γ point. For five more centres in smaller cells of InGaZnO₄, In₂O₃ and ZnO, three of them at a mean-value point, the higher cutoff and finer grids changed none by over 4%. In narrower gaps the spin reaches further, and the errors are larger: for Se⁺ in Si, in PBEsol, 512 sites on a mesh changed the nearest Si's coupling by about 20%, and a weaker one by over a factor of two. Each PAW file was tested on a few small radicals or free ions, against all-electron X2C in PySCF in the same functional, with the coupling's operator by our own code. Each isotope below has VASP's error in a for the worst test with s-like spin, and for the worst with pure p or d spin, whose a comes from polarisation alone, where there was such a test. Those errors are percentages of the all-electron HSE06 value, and a positive one lies on the side away from zero. With p or d spin, much of r²SCAN's and PBEsol's difference from HSE06 in a is this error in the core's treatment, so b and the atoms' spins compare the functionals more fairly. The field gradients weren't tested in that way. Quadrupole couplings of B, Zn, Ga, Ge and In may be somewhat off. Searching 47 defects again, with three times the random moves, found a state that was over 0.1 eV lower at 5 of their 154 stable charges (3%), all in oxides.", "definitions": "Couplings are for H = S·A·I, with the state's whole spin S, and include the sign of the isotope's magnetic moment. The isotropic part a is the contact term. The axial part b is half of the dipolar principal value of largest size, so an axial tensor has a + 2b along its axis and a − b across it. At g = 2, 28.0 MHz splits a line by 1 mT. Vzz is the electric field gradient's principal value of largest size, and η is |Vxx − Vyy|/|Vzz|. In the methods other than HSE06, b and Vzz are from the principal values whose axes lie nearest to HSE06's. An atom's spin is the net spin, in electrons, of all the space that is nearer to it than to any other atom, so a vacancy's is shared among its neighbours. The parts by angular momentum are those within its PAW sphere, which misses much of a diffuse orbital and can take in some of a neighbour's. Places are in Å from the defect's middle. They and the axes are in the Cartesian frame of the primitive cell below. A small v is a vacancy.", "notes": ["Spin lies in the d shell of Fe. Except in high-spin d⁵ and octahedral d³, the missing orbital term can change its couplings by up to a factor of three, or even their sign."], "structure_in_HSE06": {"in_words": "One Fe lies on a 6-fold site of Sn, with 6 O at 2.04 to 2.05 Å.", "atoms_as_element_x_y_z_spin": ["Fe 0.00 0.00 0.00 4.34", "O -0.91 0.92 -1.58 0.10", "O 0.91 -0.92 -1.58 0.10", "O -0.91 0.92 1.58 0.10", "O 0.91 -0.92 1.58 0.10", "O -1.45 -1.45 0.00 0.08", "O 1.45 1.45 0.00 0.08"]}, "spin_on_all_atoms_by_element": {"HSE06": {"Fe": 4.34, "O": 0.63, "Sn": 0.03}, "DD-PBE0": {"Fe": 4.34, "O": 0.63, "Sn": 0.03}, "r²SCAN": {"Fe": 4.23, "O": 0.73, "Sn": 0.04}, "PBEsol": {"Fe": 4.07, "O": 0.87, "Sn": 0.06}}, "isotopes": {"⁵⁷Fe": {"I": "1/2", "γ/2π_MHz/T": 1.379, "natural_abundance_percent": 2.119, "tests_on_radicals": {"with pure d spin": {"all_electron_a_in_HSE06_MHz": -40.0, "VASP's_error_percent": {"HSE06": -3, "r²SCAN": 23, "PBEsol": 2}}}}, "¹⁷O": {"I": "5/2", "γ/2π_MHz/T": -5.774, "Q_barn": -0.0256, "natural_abundance_percent": 0.038, "tests_on_radicals": {"with s-like spin": {"all_electron_a_in_HSE06_MHz": -275, "VASP's_error_percent": {"HSE06": 3, "r²SCAN": 15, "PBEsol": 6}}, "with pure p spin": {"all_electron_a_in_HSE06_MHz": -58.8, "VASP's_error_percent": {"HSE06": 5, "r²SCAN": 69, "PBEsol": 19}}, "VASP's_error_in_b_in_HSE06_percent": 2}}, "¹¹⁹Sn": {"I": "1/2", "γ/2π_MHz/T": -15.966, "natural_abundance_percent": 8.59, "tests_on_radicals": {"with s-like spin": {"all_electron_a_in_HSE06_MHz": -4108, "VASP's_error_percent": {"HSE06": -2, "r²SCAN": -3, "PBEsol": 4}}, "with pure p spin": {"all_electron_a_in_HSE06_MHz": -1134, "VASP's_error_percent": {"HSE06": -9, "r²SCAN": -22, "PBEsol": 8}}, "VASP's_error_in_b_in_HSE06_percent": 0}}}, "about_the_shells": "No symmetry was imposed on the runs. The approximate point group has those of the crystal's operations that keep the nearby atoms within 0.07 Å (0.2 Å in a flexible network, if its bonds match), and the main spins and their couplings within 15%, in HSE06 or on a mesh if one was run. Spins and tensors are averaged over it, since the supercell and its k-point often have less symmetry than the defect. Where they split like nuclei by more than that, the group found is too low. A shell is the nuclei of one element that lie about as far from the defect's middle and whose principal values match within about 5% of the largest, by symmetry or by chance. Its values are their mean, and its place, neighbours and axis are those of one of them. Only the defect's own atoms, those with the most spin and the most strongly coupled are given, and none that lies nearly as close to the defect's image in the next cell. The values are for one frozen structure, whose spin can be gathered on fewer atoms than ESR finds. A real centre that hops or tunnels between like distortions shows their average, and one on another of the host's sites may differ.", "approximate_point_group": "D2h", "shells": [{"nucleus": "⁵⁷Fe", "count": 1, "role": "the defect's own and the one with the most spin in HSE06", "place_Å": "0.00 0.00 0.00", "neighbours": "6 O at 2.04 to 2.05 Å", "spin_on_each_atom": {"HSE06": 4.343, "DD-PBE0": 4.338, "r²SCAN": 4.23, "PBEsol": 4.068}, "spin_in_its_sphere_in_HSE06": {"s": 0.014, "p": 0.016, "d": 4.273}, "isotropic_a_MHz": {"HSE06": -21.1, "DD-PBE0": -21.0, "r²SCAN": -16.9, "PBEsol": -16.4}, "core's_part_of_a_in_HSE06_MHz": -30.5, "axial_b_MHz": {"HSE06": -0.04, "DD-PBE0": -0.05, "r²SCAN": -0.11, "PBEsol": -0.28}, "principal_values_in_HSE06_MHz": [-21.2, -21.1, -21.0]}, {"nucleus": "¹⁷O", "count": 2, "place_Å": "1.45 1.45 0.00", "from_the_nearest_atom_with_the_most_spin_Å": 2.05, "neighbours": "2 Sn at 2.04 Å and 1 Fe at 2.05 Å", "spin_on_each_atom": {"HSE06": 0.084, "DD-PBE0": 0.085, "r²SCAN": 0.096, "PBEsol": 0.102}, "spin_in_its_sphere_in_HSE06": {"s": 0.008, "p": 0.065}, "isotropic_a_MHz": {"HSE06": -13.9, "DD-PBE0": -13.9, "r²SCAN": -15.8, "PBEsol": -16.3}, "core's_part_of_a_in_HSE06_MHz": 2.02, "axial_b_MHz": {"HSE06": -2.12, "DD-PBE0": -2.12, "r²SCAN": -2.08, "PBEsol": -1.61}, "principal_values_in_HSE06_MHz": [-18.1, -12.6, -11.0], "axis_of_b_in_HSE06": "0.71 0.71 0.00", "quadrupole_coupling_eQVzz/h_MHz": {"HSE06": 6.12, "DD-PBE0": 6.1, "r²SCAN": 5.81, "PBEsol": 5.92}, "η_in_HSE06": 0.29}, {"nucleus": "¹⁷O", "count": 4, "place_Å": "0.91 -0.92 1.58", "from_the_nearest_atom_with_the_most_spin_Å": 2.04, "neighbours": "2 Sn at 2.03 to 2.04 Å and 1 Fe at 2.04 Å", "spin_on_each_atom": {"HSE06": 0.099, "DD-PBE0": 0.1, "r²SCAN": 0.114, "PBEsol": 0.133}, "spin_in_its_sphere_in_HSE06": {"s": 0.007, "p": 0.076}, "isotropic_a_MHz": {"HSE06": -12.0, "DD-PBE0": -12.0, "r²SCAN": -13.8, "PBEsol": -11.6}, "core's_part_of_a_in_HSE06_MHz": 2.47, "axial_b_MHz": {"HSE06": -2.37, "DD-PBE0": -2.37, "r²SCAN": -2.39, "PBEsol": -2.11}, "principal_values_in_HSE06_MHz": [-16.7, -10.7, -8.62], "axis_of_b_in_HSE06": "0.41 -0.41 0.82", "quadrupole_coupling_eQVzz/h_MHz": {"HSE06": 5.81, "DD-PBE0": 5.79, "r²SCAN": 5.49, "PBEsol": 5.43}, "η_in_HSE06": 0.53}, {"nucleus": "¹¹⁹Sn", "count": 8, "place_Å": "2.35 -2.35 1.60", "from_the_nearest_atom_with_the_most_spin_Å": 3.69, "neighbours": "6 O at 2.03 to 2.08 Å", "spin_on_each_atom": {"HSE06": 0.003, "DD-PBE0": 0.003, "r²SCAN": 0.003, "PBEsol": 0.005}, "spin_in_its_sphere_in_HSE06": {"s": 0.001, "p": 0.002, "d": 0.002, "f": 0.001}, "isotropic_a_MHz": {"HSE06": -11.3, "DD-PBE0": -11.5, "r²SCAN": -18.2, "PBEsol": -32.4}, "axial_b_MHz": {"HSE06": -1.2, "DD-PBE0": -1.21, "r²SCAN": -1.21, "PBEsol": -1.35}, "principal_values_in_HSE06_MHz": [-13.7, -10.3, -9.83], "axis_of_b_in_HSE06": "0.71 -0.71 -0.02"}, {"nucleus": "¹¹⁹Sn", "count": 2, "place_Å": "0.00 0.00 3.16", "from_the_nearest_atom_with_the_most_spin_Å": 3.16, "neighbours": "6 O at 2.04 to 2.09 Å", "spin_on_each_atom": {"HSE06": 0.004, "DD-PBE0": 0.004, "r²SCAN": 0.004, "PBEsol": 0.006}, "spin_in_its_sphere_in_HSE06": {"s": 0.001, "p": 0.002, "d": 0.001, "f": 0.001}, "isotropic_a_MHz": {"HSE06": -10.9, "DD-PBE0": -11.2, "r²SCAN": -15.2, "PBEsol": -21.9}, "axial_b_MHz": {"HSE06": -1.01, "DD-PBE0": -1.02, "r²SCAN": -0.96, "PBEsol": -0.99}, "principal_values_in_HSE06_MHz": [-13.0, -10.8, -9.05]}, {"nucleus": "¹⁷O", "count": 2, "place_Å": "3.31 3.30 0.00", "from_the_nearest_atom_with_the_most_spin_Å": 4.67, "neighbours": "3 Sn at 2.05 to 2.07 Å", "spin_on_each_atom": {"HSE06": 0.006, "DD-PBE0": 0.006, "r²SCAN": 0.007, "PBEsol": 0.01}, "spin_in_its_sphere_in_HSE06": {"s": 0.001, "p": 0.004}, "isotropic_a_MHz": {"HSE06": -1.32, "DD-PBE0": -1.32, "r²SCAN": -1.8, "PBEsol": -2.92}, "core's_part_of_a_in_HSE06_MHz": 0.13, "axial_b_MHz": {"HSE06": -0.25, "DD-PBE0": -0.25, "r²SCAN": -0.28, "PBEsol": -0.29}, "principal_values_in_HSE06_MHz": [-1.82, -1.09, -1.05], "axis_of_b_in_HSE06": "0.71 0.71 0.00", "quadrupole_coupling_eQVzz/h_MHz": {"HSE06": 6.49, "DD-PBE0": 6.47, "r²SCAN": 6.23, "PBEsol": 6.38}, "η_in_HSE06": 0.17}, {"nucleus": "¹¹⁹Sn", "count": 4, "place_Å": "4.76 -0.01 0.00", "from_the_nearest_atom_with_the_most_spin_Å": 4.76, "neighbours": "6 O at 2.05 to 2.07 Å", "spin_on_each_atom": {"HSE06": 0.0, "DD-PBE0": 0.0, "r²SCAN": 0.0, "PBEsol": 0.0}, "isotropic_a_MHz": {"HSE06": 0.65, "DD-PBE0": 0.61, "r²SCAN": 0.71, "PBEsol": -1.22}, "axial_b_MHz": {"HSE06": -0.25, "DD-PBE0": -0.25, "r²SCAN": -0.25, "PBEsol": -0.24}, "principal_values_in_HSE06_MHz": [0.91, 0.9, 0.15], "axis_of_b_in_HSE06": "1.00 0.00 0.00"}, {"nucleus": "¹¹⁹Sn", "count": 4, "place_Å": "-2.37 2.38 4.80", "from_the_nearest_atom_with_the_most_spin_Å": 5.86, "neighbours": "6 O at 2.06 to 2.07 Å", "spin_on_each_atom": {"HSE06": 0.0, "DD-PBE0": 0.0, "r²SCAN": 0.0, "PBEsol": 0.0}, "isotropic_a_MHz": {"HSE06": 0.7, "DD-PBE0": 0.68, "r²SCAN": 0.8, "PBEsol": -0.83}, "axial_b_MHz": {"HSE06": -0.14, "DD-PBE0": -0.14, "r²SCAN": -0.14, "PBEsol": -0.14}, "principal_values_in_HSE06_MHz": [0.87, 0.81, 0.43], "axis_of_b_in_HSE06": "-0.43 0.43 0.79"}], "agreement_between_methods": {"about": "Each is against HSE06. The overlap is 1 − Σ|s − s′|/Σ(|s| + |s′|) over all atoms, and is 1 where their spins are the same. The counts and the mean are over the shells above that have a principal value of 5 MHz or more in HSE06, and the mean is of the changes' sizes, in the principal value whose axis lies nearest to that of HSE06's largest. DD-PBE0 has nearly HSE06's share of exact exchange in this host, so their agreement is little test.", "DD-PBE0": {"overlap_of_the_atoms'_spins": 1.0, "shells_with_the_same_sign_of_a": "5 of 5", "same_strongest_shell": true, "mean_change_in_the_largest_principal_value_percent": 1}, "r²SCAN": {"overlap_of_the_atoms'_spins": 0.98, "shells_with_the_same_sign_of_a": "5 of 5", "same_strongest_shell": false, "mean_change_in_the_largest_principal_value_percent": 25}, "PBEsol": {"overlap_of_the_atoms'_spins": 0.94, "shells_with_the_same_sign_of_a": "5 of 5", "same_strongest_shell": false, "mean_change_in_the_largest_principal_value_percent": 55}}, "host_crystal": {"space_group": "P4_2/mnm", "primitive_cell_Å": ["0.0000 0.0000 3.2007", "4.7596 0.0000 0.0000", "0.0000 4.7596 0.0000"], "supercell_matrix": [[-2, 2, -1], [2, -1, -2], [-2, -2, 1]], "nearest_image_Å": 12.4}, "run_times": ["a rough start in PBEsol or PBEsol+U, an HSE06 relaxation, and the couplings in HSE06 and then in the three other methods, in VASP (120 atoms): 7,546 s on 16 vCPUs (Intel Xeon)."]}